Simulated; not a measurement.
{"formula": "RbAg2CeCl8", "space_group": "P-1", "property": "effective masses", "method": {"name": "r²SCAN+rVV10 without spin–orbit coupling or phonons, as the bare bands' conductivity masses, averaged over each edge's carriers at 300 K", "program": "The DFT code and BoltzTraP2 26.3.1"}, "notes": ["A carrier's mass is the harmonic mean over directions.", "The distance to the next band is the least at one k-point, among the states within 0.1 eV of the edge.", "The moments are held in their order, which a real crystal may have lost at 300 K. Another order, even of nearly the same energy, can halve or double a heavy mass.", "Values are capped at 50 mₑ. A heavier mass is only rough, and the interpolation's noise can make it far too light.", "The remaining notes are on the crystal's structure and ground state.", "r²SCAN+rVV10 can choose the wrong magnetic order, or give one to a crystal that really has none."], "caution": "Some of these results are doubtful; see the notes after them.", "values": {"electron_mass_mₑ": 3.1, "electron_masses_by_direction_mₑ": {"at 12° from a": 1.1, "at 8° from [111]": 13, "at 25° from [01−1]": "over 50"}, "electron_density_of_states_mass_mₑ": 5.8, "effective_density_of_conduction_states_at_300_K_per_cm3": 3.5e+20, "distance_to_the_next_conduction_band_of_its_spin_eV": 0.45, "hole_mass_mₑ": 4.1, "hole_masses_by_direction_mₑ": {"at 4° from a": 1.5, "at 16° from [111]": 19, "at 22° from [01−1]": "over 50"}, "hole_density_of_states_mass_mₑ": 8.1, "effective_density_of_valence_states_at_300_K_per_cm3": 5.8e+20, "distance_to_the_next_valence_band_of_its_spin_eV": 0.02}, "structure": {"cell": {"a": 6.327, "b": 6.309, "c": 9.009, "alpha": 99.53, "beta": 108.99, "gamma": 90.49}, "sites": [["Rb", "1a", 0, 0, 0], ["Ag", "2i", 0.4753, 0.383, 0.7975], ["Ce", "1b", 0, 0, 0.5], ["Cl", "2i", 0.2127, 0.4909, 0.9549], ["Cl", "2i", 0.2303, 0.3593, 0.5134], ["Cl", "2i", 0.2309, 0.8121, 0.3286], ["Cl", "2i", 0.314, 0.9335, 0.764]], "relaxed_in": "r²SCAN+rVV10", "starting_structure": "a calculated one from the Alexandria database"}, "ground_state": {"method": "r²SCAN+rVV10", "program": "dft", "energy_above_hull_meV_per_atom": 80, "magnetic_order": "antiferromagnetic"}, "notes_on_the_results": {"notes": ["Electrons: 1.13 mₑ at 12° from a, 13.0 at 8° from [111] and 110 at 25° from [01−1], with a harmonic mean of 3.09. Their density-of-states mass, with all bands and valleys, is 5.77 mₑ. At the edge's own wavevector, the next band of its spin lies 0.55 eV higher. Among the states within 0.1 eV of the edge, that vertical distance falls to about 0.45 eV.", "Holes: 1.47 mₑ at 4° from a, 18.6 at 16° from [111] and 160 at 22° from [01−1], with a harmonic mean of 4.06. Their density-of-states mass, with all bands and valleys, is 8.11 mₑ. At the edge's own wavevector, the next band of its spin lies 0.20 eV lower. Among the states within 0.1 eV of the edge, that vertical distance falls to about 0.02 eV.", "HSE06 puts a band edge in another valley, so the masses may differ from these.", "The gap of these bands, 0.20 eV, is well under HSE06's, 0.43, so their edges may be other states than the real ones, or have other shapes.", "The conduction band may be cerium's 4f, which r²SCAN misplaces.", "The magnetic cell is twice as large as the crystal's primitive cell. That folds the bands, so the next band can be the same one, brought from another wavevector.", "A check of the slopes at some points suggests that the interpolation makes the holes about 9% too heavy.", "The remaining notes are on the crystal's structure and ground state.", "In r²SCAN+rVV10, a gap as narrow as this crystal's is often half the real one, or less."], "on_the_method": {"known_error": "We have no test on magnets or on bands as narrow as its electrons' and holes', whose masses depend strongly on the functional, and whose real carriers often hop as small polarons."}}, "run_times": {"this_property": ["r²SCAN+rVV10 single point with band energies, 6 runs (24 atoms, 160 k-points, spin-polarised): from 88 s (bands at 1 k-point) to 5.5 min (bands at 294 k-points) on 16 vCPUs (Intel Xeon), summing to 20 min.", "BoltzTraP2, band interpolation and Boltzmann transport (24 atoms, 8 bands, 574 irreducible k-points): 6 s on 4 vCPUs (AMD EPYC).", "Together these used 5.3 vCPU-hours."]}}